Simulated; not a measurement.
{"formula": "KPaSe4", "space_group": "Cmme", "property": "Bader charges", "method": {"name": "r²SCAN+rVV10, with Bader's analysis of the density", "program": "our DFT code", "known_error": "In our tests on over 100 crystals, our DFT code's and VASP's mean charges of an element differed by 0.01 e in the median, and by about 0.3 e at most, in perchlorates, where our DFT code's match a calculation with all the electrons."}, "notes": ["Sites are numbered by element in the order of the structure's list, and are given only where an element's atoms differ by 0.05 e or more.", "A Bader charge is not an oxidation state: in a salt it's usually smaller, and in an alloy it also counts how the atoms share the space.", "Our own script averages the atoms' charges, and gives any maximum of the density on a bond between two like atoms of a non-metal or metalloid to those atoms.", "The values leave out spin–orbit coupling.", "The remaining notes are on the crystal's structure and ground state.", "Few compounds of Pa have been made, so a missing competing phase is likelier than usual."], "caution": "The crystal's structure or ground state is in some doubt; see the notes after the results.", "values": {"mean_charges_e": {"K": 0.82, "Pa": 2.12, "Se": -0.74}, "charges_of_unlike_sites_e": {"Se1": -0.92, "Se2": -0.55}, "mean_basin_volumes_Å3": {"K": 22.5, "Pa": 19.5, "Se": 31.4}}, "structure": {"cell": {"a": 8.364, "b": 9.933, "c": 8.092}, "sites": [["K", "4a", 0.25, 0, 0], ["Pa", "4b", 0.25, 0, 0.5], ["Se", "8m", 0, 0.0825, 0.2981], ["Se", "8n", 0.1435, 0.25, 0.6938]], "relaxed_in": "r²SCAN+rVV10", "starting_structure": "a calculated one from the Alexandria database"}, "ground_state": {"method": "r²SCAN+rVV10", "program": "our DFT code", "energy_above_hull_meV_per_atom": 22, "magnetic_order": "none"}, "notes_on_the_results": {"notes": ["The remaining notes are on the crystal's structure and ground state.", "In r²SCAN+rVV10, a gap as narrow as this crystal's is often half the real one, or less."]}, "run_times": {"this_property": ["Our DFT code, r²SCAN+rVV10 single point with Bader charges (12 atoms, 128 k-points): 93 s on 4 vCPUs (Intel Xeon)."]}}